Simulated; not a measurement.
{"formula": "YCo12", "space_group": "I4/mmm", "property": "magnetic ground state among collinear orders", "method": {"name": "r²SCAN", "program": "dft", "known_error": "On metals of V to Ni other than oxides and halides in our tests, it told rightly whether a magnet has a net moment or is an antiferromagnet in 82 of 96, made strong magnets' net moments 14% too large on average, and gave moments to 13 of 22 that have no magnetic order. Its competing phases and elements may have used any of our builds. Put on one zero, their energies agreed within 0.13 meV per atom in nine of ten, but about one magnetic run in fifty ended in another state."}, "notes": ["The moments are spins alone, and a site's is that within a sphere whose radius is about 0.4 of its atom's shortest bond.", "A label such as Co1 counts that element's sites, in the structure's order.", "Moments that are too large can reverse the polarisation's sign, as they do in iron.", "r²SCAN puts the magnetic metals Cr, Fe and Co too low in energy beside many of their compounds, so one that has been made can seem unstable, most of all where that element is among its competing phases.", "In our tests r²SCAN made most magnetic metals' net moments too large, a few by over half. A weak moment can be several times too large, and even a large one may not be real."], "caution": "Some of these results are doubtful; see the notes after them.", "values": {"magnetic_order": "ferromagnetic", "kind_of_order_is_decided_in_this_method": true, "net_moment_μB_per_formula_unit": 20.87, "magnetisation_T": 1.55, "site_moments_μB": {"Y": -0.28, "Co1": 1.95, "Co2": 1.97, "Co3": 1.86}, "spin_polarisation_at_fermi_level_percent": -63, "list_of_orders": [{"order": "parallel spins", "energy_meV_per_magnetic_atom": 0}, {"order": "spins opposed in none of the Co2–Co2 pairs at 2.30 Å, none of the Co1–Co1 pairs at 2.31 Å, none of the Co1–Co3 pairs at 2.37 Å, half of the Co2–Co3 pairs at 2.53 Å and none of the Co1–Co1 pairs at 4.12 Å", "energy_meV_per_magnetic_atom": 140}, {"order": "spins opposed in none of the Co2–Co2 pairs at 2.30 Å, none of the Co1–Co1 pairs at 2.31 Å, half of the Co1–Co3 pairs at 2.37 Å, all of the Co2–Co3 pairs at 2.53 Å and none of the Co1–Co1 pairs at 4.12 Å", "energy_meV_per_magnetic_atom": 216}, {"order": "spins opposed in all of the Co2–Co2 pairs at 2.30 Å, none of the Co1–Co1 pairs at 2.31 Å, half of the Co1–Co3 pairs at 2.37 Å, half of the Co2–Co3 pairs at 2.53 Å and all of the Co1–Co1 pairs at 4.12 Å", "energy_meV_per_magnetic_atom": 278}]}, "structure": {"cell": {"a": 8.25, "c": 4.615}, "sites": [["Y", "2a", 0, 0, 0], ["Co", "8f", 0.25, 0.25, 0.25], ["Co", "8i", 0.3603, 0, 0], ["Co", "8j", 0.2725, 0.5, 0]], "relaxed_in": "r²SCAN", "starting_structure": "a guess, made by putting other elements into another crystal's structure, and relaxing or resizing it with learned potentials"}, "ground_state": {"method": "r²SCAN", "program": "dft", "energy_above_hull_meV_per_atom": 14}, "notes_on_the_results": {"notes": ["By their coarse meshes of k-points, the list's energies can be several meV off.", "The polarisation is averaged over about 0.1 eV, and is negative since it favours the minority spin.", "The opposed moments on Y are too small to count in the order's name, and over 0.5 μB they would make it ferrimagnetic.", "This is the lowest state found from 20 collinear starts. The list's distances and energies, per Co, are from rougher runs with fewer k-points, on the structure relaxed from parallel spins. With the two compared states relaxed and with the full k-points, the best other state lies 135 meV per Co higher. The list leaves out further states, from +222 up."]}}